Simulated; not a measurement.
{"formula": "Ti3NbAl2C2", "space_group": "P3m1", "property": "orbital make-up of the electronic states", "method": {"name": "r²SCAN, with Löwdin's projections of the states", "program": "our DFT code", "known_error": "In our tests on 61 crystals, our DFT code and VASP agreed within 0.05 eV on a centre and 1 point on a share nine times in ten, but another choice of orbitals often changes a share by 10 to 60% of itself, and typically moves a centre by 0.1 eV, or by 0.3 for an early metal's d and 0.7 for a metal's p."}, "notes": ["Our DFT code projects the states on free atoms' orbitals, made orthogonal by Löwdin's method, and our own script averages over energy, so counts and shares are approximate.", "A shell's centre is the mean energy of the middle 80% of its filled states, over all its element's atoms, and its marks are the means around their 10% and 90% points. Its count includes its share of the bonds, so a formally empty shell has one too.", "Energies are from the Fermi level, and states are counted down to −17 eV. A shell may have gaps between its marks, so its centre is a mean and needn't be a level. Weight in a distant band can pull a mark far out, and the centre too.", "Densities of states are of both spins, and are converged to about 5%, except beside narrow peaks and in dips. Those at the Fermi level are averaged over about 0.1 eV, so beside a steep edge they take in its tail.", "The rest of the states lies in shells that aren't named, such as most elements' outer s, or in no orbital, as between the atoms. Most metals' empty p shells aren't projected on, so their neighbours' counts and shares take in part of that weight."], "structure": {"cell": {"a": 3.059, "c": 13.828}, "sites": [["Ti", "1a", 0, 0, 0], ["Ti", "1a", 0, 0, 0.3298], ["Ti", "1b", "1/3", "2/3", 0.4962], ["Nb", "1b", "1/3", "2/3", 0.8247], ["Al", "1a", 0, 0, 0.66], ["Al", "1b", "1/3", "2/3", 0.1653], ["C", "1c", "2/3", "1/3", 0.4126], ["C", "1c", "2/3", "1/3", 0.9184]], "relaxed_in": "r²SCAN", "starting_structure": "a calculated one from the Materials Project"}, "values": {"filled_shells": {"Ti 3d": {"electrons_per_atom": 2.8, "centre_eV": -2.22, "lower_mark_eV": -6.2, "upper_mark_eV": -0.4}, "Nb 4d": {"electrons_per_atom": 4.1, "centre_eV": -2.76, "lower_mark_eV": null, "upper_mark_eV": -0.6}, "Al 3p": {"electrons_per_atom": 2.3, "centre_eV": -2.56, "lower_mark_eV": -6.3, "upper_mark_eV": -0.8}, "C 2p": {"electrons_per_atom": 3.3, "centre_eV": -3.6, "lower_mark_eV": -5.1, "upper_mark_eV": -2.2}}, "states_at_the_fermi_level_per_eV_per_atom": 0.33, "mean_states_per_eV_per_atom_in_ranges_from_the_fermi_level": {"−1.5 to 0 eV": 0.6, "−0.3 to 0 eV": 0.43, "0 to 0.3 eV": 0.25, "0 to 1.5 eV": 0.41}, "shares_at_the_fermi_level_percent": {"Ti 3d": 62, "Nb 4d": 21, "Al 3p": 9, "C 2p": 2, "the rest": 6}, "states_at_the_fermi_level_per_eV_per_atom_of_its_element": {"Ti 3d": 0.54, "Nb 4d": 0.54, "Al 3p": 0.12, "C 2p": 0.027}}, "ground_state": {"method": "r²SCAN", "program": "our DFT code", "energy_above_hull_meV_per_atom": 7, "magnetic_order": "none"}, "notes_on_the_results": {"notes": ["Part of Nb 4d lies far down, among the s bands, which pull its lower mark down to −7.1 eV, so that isn't given as a value.", "Within 1.5 eV of the Fermi level the density of states, per eV and atom and averaged over about 0.1 eV, is highest (1.00) at −1.05 eV. It stays above half of that from −1.28 to −0.63 eV. Within 1.5 eV of the Fermi level it is lowest (0.24) at +0.20 eV."]}, "run_times": {"this_property": ["Our DFT code, r²SCAN single point with density of states (8 atoms, 507 k-points, 3,125-point k-mesh for the density of states): 16 s on 16 vCPUs (AMD EPYC)."]}}